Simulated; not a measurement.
{"material": "amorphous Ga₁O₁.₀₉N₀.₂₇ on GaN", "family": "amorphous insulators on GaN and silicon carbide", "design": {"channel": "GaN", "host": "Ga", "guest": null, "share": 0.3, "nitrogen": 0.2}, "what": "one periodic stack of amorphous Ga₁O₁.₀₉N₀.₂₇ and GaN(0001), with two interfaces", "formula": "Ga177H18N137O69", "method": "Quenched from the melt with the learned potential PET-MAD, and partly relaxed in r²SCAN with the channel's inner planes held. The barriers use this stack's line-up, HSE06 edges for the channel, and dielectric-dependent PBE0 edges for the vibrating glass. The channel is two mirrored halves, whose backs are capped with hydrogen and face each other across a gap.", "check_against_measurements": {"summary": "Barriers for holes were compared with 18 photoemission values from three groups, mostly of simple oxides on GaN. A change of insulator within one group's values was 0.63 eV off, against 1.03 eV for predicting no change, but among the metal oxides alone it was hardly better than predicting no change. Barriers for electrons failed the same check (1.6 eV off, no better than no change), and oxynitrides, the interface's own dipole and the other properties are unchecked.", "properties": {"barrier for holes": {"bar": "missed, with an error in a change of 0.63 eV, where 0.5 was allowed and predicting no change gives 1.03", "least_change_taken_as_resolved": "0.65 eV"}}, "failed": {"barrier for electrons": "an error in a change of 1.63 eV, against a bar of 0.50 and 1.60 for predicting no change"}}, "known_limit": "Against 12 measured cases on GaN and SiC, ten of this method's conduction edges were within about 0.8 eV, as often high as low. MgO's was about 3 eV too low, and that of an oxide of Al and Ti 1.5 eV too high. So a change in the barrier for electrons between insulators was no better than predicting none.", "caveats": ["By our own rule, a cell is partly crystallised if its cations' strongest Bragg peak is over half a perfect crystal's. Glassy ones have 0.15 to 0.4 of it, and some lie between.", "The hybrid's gaps of these glasses can miss those of real films by about 2 eV either way. Silica's is 9.9 eV against a measured 8.9 (Afanas'ev and Stesmans, 2000), and MgO's barriers on GaN are 2.3 eV for holes and 0.1 for electrons, against a measured 1.2 and 2.8 (Supardan and colleagues, 2019)."], "against_photoemission": "This very pair wasn't compared. In the check's Ga₂O₃ on GaN, the insulator's conduction edge over the channel's valence edge is 0.38 eV below one group's measured value, and the barrier for holes is within 0.1 eV of one group's measured value. Nitrogen moves the valence edge, and this design may miss by another amount.", "quench_ps": 13.8, "partly_crystallised": false, "strongest_bragg_peak_of_the_cations": 0.234, "barriers_ev": {"electrons": 0.04, "holes": 0.439}, "r2scan_gap_at_one_k_point_ev": 1.536, "largest_force_left_ev_angstrom": 0.093, "structure_from_learned_potential": {"lattice_angstrom": [[9.567, 5.524, 0.0], [-9.567, 5.524, 0.0], [0.0, 0.0, 46.316]], "sites_fractional": [["Ga", 0.0022, 0.4997, 0.6061], ["Ga", 0.167, 0.8347, 0.6068], ["Ga", 0.0023, 0.0024, 0.607], ["Ga", 0.1707, 0.3377, 0.6045], ["Ga", 0.3309, 0.6679, 0.6073], ["Ga", 0.3338, 0.1718, 0.6031], ["Ga", 0.5001, 0.5015, 0.6026], ["Ga", 0.67, 0.8313, 0.6058], ["Ga", 0.4996, 0.0017, 0.6049], ["Ga", 0.6684, 0.3325, 0.6051], ["Ga", 0.8349, 0.6635, 0.6068], ["Ga", 0.8326, 0.1712, 0.6049], ["N", 0.168, 0.6695, 0.5925], ["N", 0.3323, 0.0019, 0.5918], ["N", 0.1667, 0.1683, 0.5912], ["N", 0.3352, 0.507, 0.5912], ["N", 0.5005, 0.8327, 0.5937], ["N", 0.5022, 0.3347, 0.5908], ["N", 0.6709, 0.6665, 0.5918], ["N", 0.834, 0.0019, 0.5921], ["N", 0.6646, 0.1659, 0.5907], ["N", 0.835, 0.4994, 0.5919], ["N", 0.9994, 0.8331, 0.593], ["N", 0.0022, 0.3342, 0.5914], ["Ga", 0.167, 0.6671, 0.5502], ["Ga", 0.3328, 0.9997, 0.5496], ["Ga", 0.1658, 0.1664, 0.5493], ["Ga", 0.333, 0.5013, 0.5493], ["Ga", 0.5, 0.8328, 0.5504], ["Ga", 0.5007, 0.3332, 0.5489], ["Ga", 0.6683, 0.6672, 0.5496], ["Ga", 0.8338, 0.0004, 0.5501], ["Ga", 0.6666, 0.1667, 0.5492], ["Ga", 0.8339, 0.5004, 0.5499], ["Ga", 0.9999, 0.8335, 0.5505], ["Ga", 0.0, 0.3335, 0.5496], ["N", 0.0, 0.5, 0.5359], ["N", 0.1667, 0.8333, 0.5359], ["N", 0.0, 0.0, 0.5359], ["N", 0.1667, 0.3333, 0.5359], ["N", 0.3333, 0.6667, 0.5359], ["N", 0.3333, 0.1667, 0.5359], ["N", 0.5, 0.5, 0.5359], ["N", 0.6667, 0.8333, 0.5359], ["N", 0.5, 0.0, 0.5359], ["N", 0.6667, 0.3333, 0.5359], ["N", 0.8333, 0.6667, 0.5359], ["N", 0.8333, 0.1667, 0.5359], ["Ga", 0.0, 0.5, 0.4936], ["Ga", 0.1667, 0.8333, 0.4936], ["Ga", 0.0, 0.0, 0.4936], ["Ga", 0.1667, 0.3333, 0.4936], ["Ga", 0.3333, 0.6667, 0.4936], ["Ga", 0.3333, 0.1667, 0.4936], ["Ga", 0.5, 0.5, 0.4936], ["Ga", 0.6667, 0.8333, 0.4936], ["Ga", 0.5, 0.0, 0.4936], ["Ga", 0.6667, 0.3333, 0.4936], ["Ga", 0.8333, 0.6667, 0.4936], ["Ga", 0.8333, 0.1667, 0.4936], ["N", 0.1667, 0.6667, 0.4798], ["N", 0.3333, 1.0, 0.4798], ["N", 0.1667, 0.1667, 0.4798], ["N", 0.3333, 0.5, 0.4798], ["N", 0.5, 0.8333, 0.4798], ["N", 0.5, 0.3333, 0.4798], ["N", 0.6667, 0.6667, 0.4798], ["N", 0.8333, 1.0, 0.4798], ["N", 0.6667, 0.1667, 0.4798], ["N", 0.8333, 0.5, 0.4798], ["N", 0.0, 0.8333, 0.4798], ["N", 1.0, 0.3333, 0.4798], ["Ga", 0.1667, 0.6667, 0.4376], ["Ga", 0.3333, 1.0, 0.4376], ["Ga", 0.1667, 0.1667, 0.4376], ["Ga", 0.3333, 0.5, 0.4376], ["Ga", 0.5, 0.8333, 0.4376], ["Ga", 0.5, 0.3333, 0.4376], ["Ga", 0.6667, 0.6667, 0.4376], ["Ga", 0.8333, 1.0, 0.4376], ["Ga", 0.6667, 0.1667, 0.4376], ["Ga", 0.8333, 0.5, 0.4376], ["Ga", 0.0, 0.8333, 0.4376], ["Ga", 1.0, 0.3333, 0.4376], ["N", 0.0, 0.5, 0.4237], ["N", 0.1667, 0.8333, 0.4237], ["N", 0.0, 0.0, 0.4237], ["N", 0.1667, 0.3333, 0.4237], ["N", 0.3333, 0.6667, 0.4237], ["N", 0.3333, 0.1667, 0.4237], ["N", 0.5, 0.5, 0.4237], ["N", 0.6667, 0.8333, 0.4237], ["N", 0.5, 0.0, 0.4237], ["N", 0.6667, 0.3333, 0.4237], ["N", 0.8333, 0.6667, 0.4237], ["N", 0.8333, 0.1667, 0.4237], ["Ga", 0.0, 0.5, 0.3815], ["Ga", 0.1667, 0.8333, 0.3815], ["Ga", 0.0, 0.0, 0.3815], ["Ga", 0.1667, 0.3333, 0.3815], ["Ga", 0.3333, 0.6667, 0.3815], ["Ga", 0.3333, 0.1667, 0.3815], ["Ga", 0.5, 0.5, 0.3815], ["Ga", 0.6667, 0.8333, 0.3815], ["Ga", 0.5, 0.0, 0.3815], ["Ga", 0.6667, 0.3333, 0.3815], ["Ga", 0.8333, 0.6667, 0.3815], ["Ga", 0.8333, 0.1667, 0.3815], ["N", 0.1667, 0.6667, 0.3677], ["N", 0.3333, 1.0, 0.3677], ["N", 0.1667, 0.1667, 0.3677], ["N", 0.3333, 0.5, 0.3677], ["N", 0.5, 0.8333, 0.3677], ["N", 0.5, 0.3333, 0.3677], ["N", 0.6667, 0.6667, 0.3677], ["N", 0.8333, 1.0, 0.3677], ["N", 0.6667, 0.1667, 0.3677], ["N", 0.8333, 0.5, 0.3677], ["N", 0.0, 0.8333, 0.3677], ["N", 1.0, 0.3333, 0.3677], ["H", 0.3333, 1.0, 0.3456], ["H", 0.1667, 0.1667, 0.3456], ["H", 0.3333, 0.5, 0.3456], ["H", 0.5, 0.8333, 0.3456], ["H", 0.6667, 0.6667, 0.3456], ["H", 0.6667, 0.1667, 0.3456], ["H", 0.8333, 0.5, 0.3456], ["H", 0.0, 0.8333, 0.3456], ["H", 1.0, 0.3333, 0.3456], ["Ga", 0.0007, 0.4953, 0.0007], ["Ga", 0.1716, 0.8254, 0.001], ["Ga", 0.0083, 0.9888, 0.9969], ["Ga", 0.1626, 0.3228, 0.9998], ["Ga", 0.3429, 0.6601, 0.999], ["Ga", 0.3284, 0.1711, 0.0018], ["Ga", 0.5018, 0.4967, 0.9995], ["Ga", 0.6777, 0.8326, 0.9984], ["Ga", 0.4992, 0.9924, 0.0023], ["Ga", 0.6578, 0.3221, 0.9991], ["Ga", 0.8306, 0.6545, 0.9984], ["Ga", 0.8342, 0.1629, 0.0021], ["N", 0.1735, 0.6592, 0.0136], ["N", 0.3336, 0.001, 0.0133], ["N", 0.1591, 0.1582, 0.015], ["N", 0.3317, 0.4906, 0.0129], ["N", 0.5067, 0.8281, 0.0139], ["N", 0.4996, 0.3322, 0.0148], ["N", 0.6695, 0.6635, 0.0134], ["N", 0.842, 0.9975, 0.0124], ["N", 0.6651, 0.1602, 0.0146], ["N", 0.8296, 0.4879, 0.0135], ["N", 0.0002, 0.8192, 0.0134], ["N", 0.001, 0.3301, 0.0142], ["Ga", 0.1678, 0.6655, 0.0559], ["Ga", 0.3332, 0.0006, 0.0561], ["Ga", 0.1647, 0.1652, 0.0563], ["Ga", 0.3332, 0.4987, 0.0555], ["Ga", 0.5013, 0.832, 0.056], ["Ga", 0.5005, 0.3338, 0.0563], ["Ga", 0.6674, 0.6663, 0.0555], ["Ga", 0.8348, 0.9989, 0.0552], ["Ga", 0.6666, 0.1667, 0.0564], ["Ga", 0.8326, 0.4985, 0.0556], ["Ga", 0.9993, 0.8314, 0.0554], ["Ga", 0.0006, 0.3334, 0.0562], ["N", 0.0, 0.5, 0.0699], ["N", 0.1667, 0.8333, 0.0699], ["N", 0.0, 0.0, 0.0699], ["N", 0.1667, 0.3333, 0.0699], ["N", 0.3333, 0.6667, 0.0699], ["N", 0.3333, 0.1667, 0.0699], ["N", 0.5, 0.5, 0.0699], ["N", 0.6667, 0.8333, 0.0699], ["N", 0.5, 0.0, 0.0699], ["N", 0.6667, 0.3333, 0.0699], ["N", 0.8333, 0.6667, 0.0699], ["N", 0.8333, 0.1667, 0.0699], ["Ga", 0.0, 0.5, 0.1121], ["Ga", 0.1667, 0.8333, 0.1121], ["Ga", 0.0, 0.0, 0.1121], ["Ga", 0.1667, 0.3333, 0.1121], ["Ga", 0.3333, 0.6667, 0.1121], ["Ga", 0.3333, 0.1667, 0.1121], ["Ga", 0.5, 0.5, 0.1121], ["Ga", 0.6667, 0.8333, 0.1121], ["Ga", 0.5, 0.0, 0.1121], ["Ga", 0.6667, 0.3333, 0.1121], ["Ga", 0.8333, 0.6667, 0.1121], ["Ga", 0.8333, 0.1667, 0.1121], ["N", 0.1667, 0.6667, 0.126], ["N", 0.3333, 1.0, 0.126], ["N", 0.1667, 0.1667, 0.126], ["N", 0.3333, 0.5, 0.126], ["N", 0.5, 0.8333, 0.126], ["N", 0.5, 0.3333, 0.126], ["N", 0.6667, 0.6667, 0.126], ["N", 0.8333, 1.0, 0.126], ["N", 0.6667, 0.1667, 0.126], ["N", 0.8333, 0.5, 0.126], ["N", 0.0, 0.8333, 0.126], ["N", 1.0, 0.3333, 0.126], ["Ga", 0.1667, 0.6667, 0.1682], ["Ga", 0.3333, 1.0, 0.1682], ["Ga", 0.1667, 0.1667, 0.1682], ["Ga", 0.3333, 0.5, 0.1682], ["Ga", 0.5, 0.8333, 0.1682], ["Ga", 0.5, 0.3333, 0.1682], ["Ga", 0.6667, 0.6667, 0.1682], ["Ga", 0.8333, 1.0, 0.1682], ["Ga", 0.6667, 0.1667, 0.1682], ["Ga", 0.8333, 0.5, 0.1682], ["Ga", 0.0, 0.8333, 0.1682], ["Ga", 1.0, 0.3333, 0.1682], ["N", 0.0, 0.5, 0.182], ["N", 0.1667, 0.8333, 0.182], ["N", 0.0, 0.0, 0.182], ["N", 0.1667, 0.3333, 0.182], ["N", 0.3333, 0.6667, 0.182], ["N", 0.3333, 0.1667, 0.182], ["N", 0.5, 0.5, 0.182], ["N", 0.6667, 0.8333, 0.182], ["N", 0.5, 0.0, 0.182], ["N", 0.6667, 0.3333, 0.182], ["N", 0.8333, 0.6667, 0.182], ["N", 0.8333, 0.1667, 0.182], ["Ga", 0.0, 0.5, 0.2243], ["Ga", 0.1667, 0.8333, 0.2243], ["Ga", 0.0, 0.0, 0.2243], ["Ga", 0.1667, 0.3333, 0.2243], ["Ga", 0.3333, 0.6667, 0.2243], ["Ga", 0.3333, 0.1667, 0.2243], ["Ga", 0.5, 0.5, 0.2243], ["Ga", 0.6667, 0.8333, 0.2243], ["Ga", 0.5, 0.0, 0.2243], ["Ga", 0.6667, 0.3333, 0.2243], ["Ga", 0.8333, 0.6667, 0.2243], ["Ga", 0.8333, 0.1667, 0.2243], ["N", 0.1667, 0.6667, 0.2381], ["N", 0.3333, 1.0, 0.2381], ["N", 0.1667, 0.1667, 0.2381], ["N", 0.3333, 0.5, 0.2381], ["N", 0.5, 0.8333, 0.2381], ["N", 0.5, 0.3333, 0.2381], ["N", 0.6667, 0.6667, 0.2381], ["N", 0.8333, 1.0, 0.2381], ["N", 0.6667, 0.1667, 0.2381], ["N", 0.8333, 0.5, 0.2381], ["N", 0.0, 0.8333, 0.2381], ["N", 1.0, 0.3333, 0.2381], ["H", 0.3333, 1.0, 0.2601], ["H", 0.1667, 0.1667, 0.2601], ["H", 0.3333, 0.5, 0.2601], ["H", 0.5, 0.8333, 0.2601], ["H", 0.6667, 0.6667, 0.2601], ["H", 0.6667, 0.1667, 0.2601], ["H", 0.8333, 0.5, 0.2601], ["H", 0.0, 0.8333, 0.2601], ["H", 1.0, 0.3333, 0.2601], ["O", 0.0392, 0.2623, 0.8577], ["Ga", 0.0122, 0.5712, 0.7219], ["Ga", 0.5058, 0.3465, 0.6594], ["N", 0.817, 0.1731, 0.6461], ["O", 0.4152, 0.317, 0.7404], ["Ga", 0.2986, 0.139, 0.7271], ["Ga", 0.3597, 0.8161, 0.9439], ["Ga", 0.9221, 0.564, 0.9368], ["O", 0.6349, 0.5989, 0.9123], ["O", 0.9225, 0.7904, 0.7717], ["N", 0.803, 0.6103, 0.8586], ["O", 0.5906, 0.9622, 0.7495], ["O", 0.5146, 0.2598, 0.8101], ["Ga", 0.7858, 0.4834, 0.6697], ["N", 0.6337, 0.1097, 0.9059], ["Ga", 0.2555, 0.3094, 0.9307], ["O", 0.5596, 0.6758, 0.8551], ["Ga", 0.56, 0.1572, 0.8379], ["Ga", 0.6452, 0.9927, 0.7877], ["O", 0.1266, 0.8125, 0.8627], ["O", 0.208, 0.9938, 0.8013], ["N", 0.0068, 0.0146, 0.6481], ["Ga", 0.3724, 0.53, 0.6648], ["O", 0.8808, 0.073, 0.9143], ["Ga", 0.9481, 0.7434, 0.8814], ["Ga", 0.9947, 0.9821, 0.7192], ["O", 0.9563, 0.3535, 0.9062], ["O", 0.6103, 0.4392, 0.6921], ["O", 0.3501, 0.8128, 0.9042], ["Ga", 0.1304, 0.8953, 0.9368], ["O", 0.6068, 0.5305, 0.7943], ["O", 0.581, 0.8063, 0.9084], ["Ga", 0.5677, 0.6675, 0.7755], ["N", 0.6058, 0.2799, 0.9588], ["O", 0.1481, 0.0877, 0.8478], ["Ga", 0.73, 0.4713, 0.7779], ["O", 0.029, 0.7225, 0.9159], ["O", 0.1507, 0.126, 0.7011], ["O", 0.3669, 0.0709, 0.697], ["Ga", 0.1219, 0.4259, 0.8805], ["O", 0.3598, 0.8063, 0.7077], ["Ga", 0.9862, 0.3199, 0.9433], ["Ga", 0.8693, 0.9203, 0.7814], ["Ga", 0.4367, 0.998, 0.8928], ["Ga", 0.5597, 0.6812, 0.939], ["O", 0.5055, 0.9797, 0.9619], ["O", 0.2938, 0.3295, 0.804], ["O", 0.011, 0.5063, 0.8584], ["O", 0.074, 0.7066, 0.6933], ["O", 0.9476, 0.8978, 0.8961], ["O", 0.7627, 0.9611, 0.693], ["Ga", 0.2317, 0.7294, 0.6739], ["O", 0.703, 0.8362, 0.6451], ["O", 0.0087, 0.4987, 0.6453], ["O", 0.1329, 0.989, 0.7436], ["N", 0.3983, 0.0889, 0.8619], ["O", 0.4743, 0.3953, 0.858], ["Ga", 0.0061, 0.0828, 0.8784], ["O", 0.5118, 0.5103, 0.9596], ["Ga", 0.0628, 0.5782, 0.7899], ["O", 0.3203, 0.4016, 0.6952], ["Ga", 0.1395, 0.1911, 0.6647], ["O", 0.8041, 0.5975, 0.9598], ["N", 0.3832, 0.6058, 0.7638], ["Ga", 0.4733, 0.3975, 0.8186], ["O", 0.8243, 0.1839, 0.9621], ["O", 0.2036, 0.8104, 0.9617], ["O", 0.1366, 0.2891, 0.7519], ["N", 0.1801, 0.8486, 0.6484], ["Ga", 0.7441, 0.2982, 0.7253], ["O", 0.3798, 0.0381, 0.751], ["O", 0.8651, 0.9874, 0.7442], ["N", 0.682, 0.8425, 0.7972], ["O", 0.4929, 0.4921, 0.6423], ["O", 0.8735, 0.5017, 0.8027], ["Ga", 0.9631, 0.2368, 0.7739], ["Ga", 0.8831, 0.9303, 0.9345], ["Ga", 0.2956, 0.6811, 0.7402], ["Ga", 0.3274, 0.0224, 0.6597], ["O", 0.0801, 0.4181, 0.7909], ["O", 0.7721, 0.4418, 0.9131], ["Ga", 0.3543, 0.2287, 0.8796], ["Ga", 0.8416, 0.0218, 0.6569], ["O", 0.8495, 0.6508, 0.648], ["Ga", 0.7716, 0.2964, 0.8931], ["O", 0.4858, 0.0166, 0.6452], ["O", 0.0251, 0.2547, 0.6874], ["O", 0.3946, 0.6828, 0.9591], ["N", 0.6571, 0.3244, 0.6462], ["N", 0.0273, 0.9558, 0.9578], ["Ga", 0.1646, 0.6743, 0.8498], ["O", 0.3045, 0.2152, 0.9635], ["O", 0.0012, 0.4853, 0.9598], ["O", 0.2506, 0.4483, 0.9093], ["O", 0.1648, 0.5297, 0.7156], ["O", 0.6422, 0.6352, 0.7416], ["O", 0.0002, 0.097, 0.7938], ["O", 0.3371, 0.1874, 0.6455], ["Ga", 0.8608, 0.1865, 0.8403], ["O", 0.3176, 0.0186, 0.9223], ["O", 0.1863, 0.1774, 0.8994], ["O", 0.2714, 0.6024, 0.8633], ["Ga", 0.8308, 0.7006, 0.7361], ["Ga", 0.1358, 0.8621, 0.7694], ["O", 0.1282, 0.3048, 0.9597], ["Ga", 0.6318, 0.4589, 0.937], ["O", 0.6558, 0.2962, 0.7601], ["Ga", 0.9473, 0.3441, 0.6681], ["O", 0.4498, 0.3149, 0.9144], ["O", 0.1799, 0.7246, 0.8124], ["Ga", 0.6998, 0.7729, 0.6842], ["N", 0.8811, 0.8, 0.7001], ["Ga", 0.654, 0.1428, 0.9464], ["Ga", 0.251, 0.433, 0.7778], ["O", 0.8638, 0.233, 0.7412], ["Ga", 0.4985, 0.1534, 0.7779], ["O", 0.3211, 0.6567, 0.6495], ["Ga", 0.4991, 0.4802, 0.7177], ["O", 0.5238, 0.6395, 0.6921], ["Ga", 0.665, 0.8526, 0.8397], ["N", 0.8718, 0.4212, 0.6969], ["N", 0.1305, 0.6908, 0.7551], ["O", 0.7134, 0.8296, 0.9583], ["Ga", 0.7075, 0.9894, 0.8935], ["O", 0.5312, 0.9018, 0.8579], ["Ga", 0.4411, 0.7307, 0.8792], ["Ga", 0.1553, 0.3554, 0.7153], ["N", 0.7478, 0.2754, 0.8514], ["Ga", 0.6291, 0.5716, 0.8731], ["Ga", 0.0024, 0.7987, 0.669], ["Ga", 0.2248, 0.9702, 0.8417], ["O", 0.2046, 0.3552, 0.6436], ["Ga", 0.4229, 0.1816, 0.9428], ["Ga", 0.8433, 0.4781, 0.8434], ["N", 0.6401, 0.1281, 0.7037], ["O", 0.5246, 0.0394, 0.805], ["Ga", 0.7482, 0.0511, 0.725], ["N", 0.8136, 0.0098, 0.8578], ["Ga", 0.1646, 0.1402, 0.8097], ["Ga", 0.4642, 0.995, 0.7197], ["O", 0.8378, 0.5417, 0.7435], ["O", 0.8095, 0.1592, 0.8001], ["Ga", 0.6499, 0.1566, 0.6632]]}, "structure_after_r2scan": {"lattice_angstrom": [[9.567, 5.524, 0.0], [-9.567, 5.524, 0.0], [0.0, 0.0, 46.316]], "sites_fractional": [["Ga", 0.0043, 0.5048, 0.6066], ["Ga", 0.1668, 0.8388, 0.607], ["Ga", 0.0017, 0.0066, 0.6074], ["Ga", 0.1711, 0.3418, 0.6047], ["Ga", 0.3311, 0.6722, 0.6076], ["Ga", 0.3338, 0.1757, 0.6034], ["Ga", 0.5001, 0.506, 0.6029], ["Ga", 0.6706, 0.8359, 0.6061], ["Ga", 0.4996, 0.0059, 0.6051], ["Ga", 0.6684, 0.3376, 0.6056], ["Ga", 0.8353, 0.6677, 0.6072], ["Ga", 0.8324, 0.1765, 0.6051], ["N", 0.169, 0.6741, 0.5925], ["N", 0.3324, 0.0057, 0.5918], ["N", 0.1667, 0.1719, 0.5913], ["N", 0.3354, 0.511, 0.5912], ["N", 0.5009, 0.8369, 0.5938], ["N", 0.502, 0.3391, 0.591], ["N", 0.6714, 0.6706, 0.5921], ["N", 0.8341, 0.0067, 0.5922], ["N", 0.6643, 0.1706, 0.5909], ["N", 0.8363, 0.5036, 0.5923], ["N", 0.9992, 0.8371, 0.5932], ["N", 0.0028, 0.3387, 0.5916], ["Ga", 0.1671, 0.6675, 0.5502], ["Ga", 0.3328, 0.0001, 0.5497], ["Ga", 0.1658, 0.1668, 0.5495], ["Ga", 0.3331, 0.5017, 0.5494], ["Ga", 0.4999, 0.8332, 0.5505], ["Ga", 0.5007, 0.3337, 0.5491], ["Ga", 0.6685, 0.6677, 0.5498], ["Ga", 0.8339, 0.0011, 0.5502], ["Ga", 0.6665, 0.1671, 0.5493], ["Ga", 0.834, 0.5007, 0.5501], ["Ga", 0.9998, 0.8337, 0.5506], ["Ga", 0.0002, 0.334, 0.5497], ["N", 0.0, 0.5, 0.5359], ["N", 0.1667, 0.8333, 0.5359], ["N", 0.0, 0.0, 0.5359], ["N", 0.1667, 0.3333, 0.5359], ["N", 0.3333, 0.6667, 0.5359], ["N", 0.3333, 0.1667, 0.5359], ["N", 0.5, 0.5, 0.5359], ["N", 0.6667, 0.8333, 0.5359], ["N", 0.5, 0.0, 0.5359], ["N", 0.6667, 0.3333, 0.5359], ["N", 0.8333, 0.6667, 0.5359], ["N", 0.8333, 0.1667, 0.5359], ["Ga", 0.0, 0.5, 0.4936], ["Ga", 0.1667, 0.8333, 0.4936], ["Ga", 0.0, 0.0, 0.4936], ["Ga", 0.1667, 0.3333, 0.4936], ["Ga", 0.3333, 0.6667, 0.4936], ["Ga", 0.3333, 0.1667, 0.4936], ["Ga", 0.5, 0.5, 0.4936], ["Ga", 0.6667, 0.8333, 0.4936], ["Ga", 0.5, 0.0, 0.4936], ["Ga", 0.6667, 0.3333, 0.4936], ["Ga", 0.8333, 0.6667, 0.4936], ["Ga", 0.8333, 0.1667, 0.4936], ["N", 0.1667, 0.6667, 0.4798], ["N", 0.3333, 1.0, 0.4798], ["N", 0.1667, 0.1667, 0.4798], ["N", 0.3333, 0.5, 0.4798], ["N", 0.5, 0.8333, 0.4798], ["N", 0.5, 0.3333, 0.4798], ["N", 0.6667, 0.6667, 0.4798], ["N", 0.8333, 1.0, 0.4798], ["N", 0.6667, 0.1667, 0.4798], ["N", 0.8333, 0.5, 0.4798], ["N", 0.0, 0.8333, 0.4798], ["N", 1.0, 0.3333, 0.4798], ["Ga", 0.1667, 0.6667, 0.4376], ["Ga", 0.3333, 1.0, 0.4376], ["Ga", 0.1667, 0.1667, 0.4376], ["Ga", 0.3333, 0.5, 0.4376], ["Ga", 0.5, 0.8333, 0.4376], ["Ga", 0.5, 0.3333, 0.4376], ["Ga", 0.6667, 0.6667, 0.4376], ["Ga", 0.8333, 1.0, 0.4376], ["Ga", 0.6667, 0.1667, 0.4376], ["Ga", 0.8333, 0.5, 0.4376], ["Ga", 0.0, 0.8333, 0.4376], ["Ga", 1.0, 0.3333, 0.4376], ["N", 0.0, 0.5, 0.4237], ["N", 0.1667, 0.8333, 0.4237], ["N", 0.0, 0.0, 0.4237], ["N", 0.1667, 0.3333, 0.4237], ["N", 0.3333, 0.6667, 0.4237], ["N", 0.3333, 0.1667, 0.4237], ["N", 0.5, 0.5, 0.4237], ["N", 0.6667, 0.8333, 0.4237], ["N", 0.5, 0.0, 0.4237], ["N", 0.6667, 0.3333, 0.4237], ["N", 0.8333, 0.6667, 0.4237], ["N", 0.8333, 0.1667, 0.4237], ["Ga", 0.0, 0.5, 0.3815], ["Ga", 0.1667, 0.8333, 0.3815], ["Ga", 0.0, 0.0, 0.3815], ["Ga", 0.1667, 0.3333, 0.3815], ["Ga", 0.3333, 0.6667, 0.3815], ["Ga", 0.3333, 0.1667, 0.3815], ["Ga", 0.5, 0.5, 0.3815], ["Ga", 0.6667, 0.8333, 0.3815], ["Ga", 0.5, 0.0, 0.3815], ["Ga", 0.6667, 0.3333, 0.3815], ["Ga", 0.8333, 0.6667, 0.3815], ["Ga", 0.8333, 0.1667, 0.3815], ["N", 0.1667, 0.6667, 0.3677], ["N", 0.3333, 1.0, 0.3677], ["N", 0.1667, 0.1667, 0.3677], ["N", 0.3333, 0.5, 0.3677], ["N", 0.5, 0.8333, 0.3677], ["N", 0.5, 0.3333, 0.3677], ["N", 0.6667, 0.6667, 0.3677], ["N", 0.8333, 1.0, 0.3677], ["N", 0.6667, 0.1667, 0.3677], ["N", 0.8333, 0.5, 0.3677], ["N", 0.0, 0.8333, 0.3677], ["N", 1.0, 0.3333, 0.3677], ["H", 0.3333, 1.0, 0.3456], ["H", 0.1667, 0.1667, 0.3456], ["H", 0.3333, 0.5, 0.3456], ["H", 0.5, 0.8333, 0.3456], ["H", 0.6667, 0.6667, 0.3456], ["H", 0.6667, 0.1667, 0.3456], ["H", 0.8333, 0.5, 0.3456], ["H", 0.0, 0.8333, 0.3456], ["H", 1.0, 0.3333, 0.3456], ["Ga", 0.9986, 0.496, 0.0006], ["Ga", 0.1695, 0.8262, 0.0011], ["Ga", 0.0061, 0.9893, 0.9969], ["Ga", 0.1603, 0.3233, 0.9998], ["Ga", 0.3405, 0.6611, 0.9989], ["Ga", 0.3263, 0.1716, 0.0019], ["Ga", 0.4998, 0.4978, 0.9997], ["Ga", 0.6755, 0.8331, 0.9985], ["Ga", 0.4976, 0.9932, 0.0023], ["Ga", 0.6555, 0.3234, 0.999], ["Ga", 0.8285, 0.6552, 0.9986], ["Ga", 0.8319, 0.1638, 0.0021], ["N", 0.1716, 0.6599, 0.0135], ["N", 0.332, 0.0015, 0.0134], ["N", 0.1569, 0.1589, 0.0151], ["N", 0.3296, 0.4917, 0.0128], ["N", 0.5047, 0.8286, 0.0139], ["N", 0.4975, 0.3331, 0.0148], ["N", 0.6679, 0.6645, 0.0135], ["N", 0.84, 0.9984, 0.0124], ["N", 0.6632, 0.1614, 0.0146], ["N", 0.828, 0.4888, 0.0135], ["N", 0.9986, 0.8199, 0.0134], ["N", 0.9991, 0.3308, 0.0142], ["Ga", 0.1676, 0.6655, 0.0558], ["Ga", 0.333, 0.0007, 0.0561], ["Ga", 0.1644, 0.1653, 0.0564], ["Ga", 0.3329, 0.4988, 0.0554], ["Ga", 0.5012, 0.8322, 0.0559], ["Ga", 0.5004, 0.334, 0.0563], ["Ga", 0.6673, 0.6666, 0.0555], ["Ga", 0.8348, 0.9991, 0.0552], ["Ga", 0.6664, 0.1669, 0.0564], ["Ga", 0.8323, 0.4987, 0.0556], ["Ga", 0.9992, 0.8314, 0.0555], ["Ga", 0.0005, 0.3335, 0.0562], ["N", 0.0, 0.5, 0.0699], ["N", 0.1667, 0.8333, 0.0699], ["N", 0.0, 0.0, 0.0699], ["N", 0.1667, 0.3333, 0.0699], ["N", 0.3333, 0.6667, 0.0699], ["N", 0.3333, 0.1667, 0.0699], ["N", 0.5, 0.5, 0.0699], ["N", 0.6667, 0.8333, 0.0699], ["N", 0.5, 0.0, 0.0699], ["N", 0.6667, 0.3333, 0.0699], ["N", 0.8333, 0.6667, 0.0699], ["N", 0.8333, 0.1667, 0.0699], ["Ga", 0.0, 0.5, 0.1121], ["Ga", 0.1667, 0.8333, 0.1121], ["Ga", 0.0, 0.0, 0.1121], ["Ga", 0.1667, 0.3333, 0.1121], ["Ga", 0.3333, 0.6667, 0.1121], ["Ga", 0.3333, 0.1667, 0.1121], ["Ga", 0.5, 0.5, 0.1121], ["Ga", 0.6667, 0.8333, 0.1121], ["Ga", 0.5, 0.0, 0.1121], ["Ga", 0.6667, 0.3333, 0.1121], ["Ga", 0.8333, 0.6667, 0.1121], ["Ga", 0.8333, 0.1667, 0.1121], ["N", 0.1667, 0.6667, 0.126], ["N", 0.3333, 1.0, 0.126], ["N", 0.1667, 0.1667, 0.126], ["N", 0.3333, 0.5, 0.126], ["N", 0.5, 0.8333, 0.126], ["N", 0.5, 0.3333, 0.126], ["N", 0.6667, 0.6667, 0.126], ["N", 0.8333, 1.0, 0.126], ["N", 0.6667, 0.1667, 0.126], ["N", 0.8333, 0.5, 0.126], ["N", 0.0, 0.8333, 0.126], ["N", 1.0, 0.3333, 0.126], ["Ga", 0.1667, 0.6667, 0.1682], ["Ga", 0.3333, 1.0, 0.1682], ["Ga", 0.1667, 0.1667, 0.1682], ["Ga", 0.3333, 0.5, 0.1682], ["Ga", 0.5, 0.8333, 0.1682], ["Ga", 0.5, 0.3333, 0.1682], ["Ga", 0.6667, 0.6667, 0.1682], ["Ga", 0.8333, 1.0, 0.1682], ["Ga", 0.6667, 0.1667, 0.1682], ["Ga", 0.8333, 0.5, 0.1682], ["Ga", 0.0, 0.8333, 0.1682], ["Ga", 1.0, 0.3333, 0.1682], ["N", 0.0, 0.5, 0.182], ["N", 0.1667, 0.8333, 0.182], ["N", 0.0, 0.0, 0.182], ["N", 0.1667, 0.3333, 0.182], ["N", 0.3333, 0.6667, 0.182], ["N", 0.3333, 0.1667, 0.182], ["N", 0.5, 0.5, 0.182], ["N", 0.6667, 0.8333, 0.182], ["N", 0.5, 0.0, 0.182], ["N", 0.6667, 0.3333, 0.182], ["N", 0.8333, 0.6667, 0.182], ["N", 0.8333, 0.1667, 0.182], ["Ga", 0.0, 0.5, 0.2243], ["Ga", 0.1667, 0.8333, 0.2243], ["Ga", 0.0, 0.0, 0.2243], ["Ga", 0.1667, 0.3333, 0.2243], ["Ga", 0.3333, 0.6667, 0.2243], ["Ga", 0.3333, 0.1667, 0.2243], ["Ga", 0.5, 0.5, 0.2243], ["Ga", 0.6667, 0.8333, 0.2243], ["Ga", 0.5, 0.0, 0.2243], ["Ga", 0.6667, 0.3333, 0.2243], ["Ga", 0.8333, 0.6667, 0.2243], ["Ga", 0.8333, 0.1667, 0.2243], ["N", 0.1667, 0.6667, 0.2381], ["N", 0.3333, 1.0, 0.2381], ["N", 0.1667, 0.1667, 0.2381], ["N", 0.3333, 0.5, 0.2381], ["N", 0.5, 0.8333, 0.2381], ["N", 0.5, 0.3333, 0.2381], ["N", 0.6667, 0.6667, 0.2381], ["N", 0.8333, 1.0, 0.2381], ["N", 0.6667, 0.1667, 0.2381], ["N", 0.8333, 0.5, 0.2381], ["N", 0.0, 0.8333, 0.2381], ["N", 1.0, 0.3333, 0.2381], ["H", 0.3333, 1.0, 0.2601], ["H", 0.1667, 0.1667, 0.2601], ["H", 0.3333, 0.5, 0.2601], ["H", 0.5, 0.8333, 0.2601], ["H", 0.6667, 0.6667, 0.2601], ["H", 0.6667, 0.1667, 0.2601], ["H", 0.8333, 0.5, 0.2601], ["H", 0.0, 0.8333, 0.2601], ["H", 1.0, 0.3333, 0.2601], ["O", 0.0339, 0.2659, 0.8579], ["Ga", 0.0081, 0.5832, 0.7222], ["Ga", 0.5018, 0.3516, 0.6598], ["N", 0.8168, 0.184, 0.6462], ["O", 0.4101, 0.3266, 0.7409], ["Ga", 0.2974, 0.1487, 0.7271], ["Ga", 0.3583, 0.8206, 0.9438], ["Ga", 0.9187, 0.5662, 0.9367], ["O", 0.6287, 0.6017, 0.9121], ["O", 0.919, 0.8031, 0.772], ["N", 0.7999, 0.6159, 0.8588], ["O", 0.588, 0.971, 0.7492], ["O", 0.5117, 0.2713, 0.8104], ["Ga", 0.7779, 0.4931, 0.671], ["N", 0.6297, 0.1136, 0.9061], ["Ga", 0.2504, 0.3106, 0.9306], ["O", 0.5569, 0.6839, 0.8552], ["Ga", 0.5561, 0.1666, 0.8377], ["Ga", 0.6411, 0.0034, 0.7874], ["O", 0.125, 0.8185, 0.863], ["O", 0.2045, 0.0012, 0.8013], ["N", 0.005, 0.0213, 0.6485], ["Ga", 0.3754, 0.5414, 0.6652], ["O", 0.8813, 0.0783, 0.9154], ["Ga", 0.946, 0.7477, 0.8814], ["Ga", 0.993, 0.995, 0.7195], ["O", 0.9507, 0.3551, 0.9063], ["O", 0.6033, 0.4437, 0.6929], ["O", 0.347, 0.8172, 0.9042], ["Ga", 0.1299, 0.898, 0.9369], ["O", 0.604, 0.5421, 0.7947], ["O", 0.578, 0.8117, 0.9083], ["Ga", 0.5637, 0.6786, 0.7757], ["N", 0.6016, 0.2837, 0.9587], ["O", 0.1438, 0.0922, 0.8478], ["Ga", 0.7284, 0.4846, 0.7781], ["O", 0.0259, 0.726, 0.9161], ["O", 0.1502, 0.1384, 0.7013], ["O", 0.3653, 0.0804, 0.6969], ["Ga", 0.1167, 0.4293, 0.8807], ["O", 0.3549, 0.8148, 0.7077], ["Ga", 0.9818, 0.3199, 0.9431], ["Ga", 0.8649, 0.932, 0.782], ["Ga", 0.434, 0.0021, 0.8921], ["Ga", 0.5559, 0.6844, 0.9388], ["O", 0.5041, 0.9824, 0.9621], ["O", 0.2898, 0.3383, 0.8044], ["O", 0.0072, 0.5127, 0.8588], ["O", 0.0711, 0.7169, 0.6936], ["O", 0.9398, 0.8996, 0.8958], ["O", 0.7657, 0.974, 0.6934], ["Ga", 0.2247, 0.7323, 0.6737], ["O", 0.7022, 0.847, 0.6454], ["O", 0.0214, 0.5115, 0.6457], ["O", 0.1309, 0.9987, 0.7435], ["N", 0.3948, 0.0963, 0.862], ["O", 0.4699, 0.4025, 0.8583], ["Ga", 0.0012, 0.0862, 0.8783], ["O", 0.5099, 0.5141, 0.9599], ["Ga", 0.0612, 0.5885, 0.7902], ["O", 0.3188, 0.4157, 0.696], ["Ga", 0.1365, 0.199, 0.6649], ["O", 0.8008, 0.5991, 0.96], ["N", 0.3792, 0.6134, 0.7634], ["Ga", 0.4697, 0.4082, 0.8188], ["O", 0.8195, 0.1874, 0.9623], ["O", 0.2021, 0.8127, 0.9619], ["O", 0.1321, 0.2977, 0.7518], ["N", 0.1785, 0.855, 0.6485], ["Ga", 0.74, 0.3089, 0.7253], ["O", 0.3801, 0.0508, 0.7507], ["O", 0.865, 0.0024, 0.7449], ["N", 0.6767, 0.8532, 0.7973], ["O", 0.4926, 0.4991, 0.6427], ["O", 0.8715, 0.5125, 0.8028], ["Ga", 0.9597, 0.2467, 0.7742], ["Ga", 0.8802, 0.9308, 0.9344], ["Ga", 0.2907, 0.6904, 0.7404], ["Ga", 0.3268, 0.028, 0.6598], ["O", 0.0775, 0.4279, 0.7909], ["O", 0.7678, 0.4459, 0.9131], ["Ga", 0.3483, 0.2336, 0.8794], ["Ga", 0.8414, 0.0326, 0.6571], ["O", 0.8484, 0.6591, 0.6484], ["Ga", 0.7672, 0.3004, 0.8931], ["O", 0.4863, 0.0259, 0.6452], ["O", 0.023, 0.2656, 0.6874], ["O", 0.3917, 0.6859, 0.959], ["N", 0.6558, 0.334, 0.6468], ["N", 0.0232, 0.9545, 0.9578], ["Ga", 0.1627, 0.6794, 0.8503], ["O", 0.2996, 0.2142, 0.9639], ["O", 0.996, 0.4855, 0.9599], ["O", 0.2417, 0.4487, 0.9099], ["O", 0.1587, 0.5392, 0.716], ["O", 0.6392, 0.6452, 0.742], ["O", 0.9974, 0.1075, 0.7946], ["O", 0.3358, 0.1924, 0.6454], ["Ga", 0.8556, 0.1925, 0.8406], ["O", 0.3165, 0.0217, 0.9225], ["O", 0.18, 0.1782, 0.8996], ["O", 0.2669, 0.6048, 0.8641], ["Ga", 0.8283, 0.7137, 0.7366], ["Ga", 0.131, 0.8717, 0.7694], ["O", 0.1234, 0.3048, 0.9598], ["Ga", 0.6285, 0.463, 0.9369], ["O", 0.6529, 0.3096, 0.7602], ["Ga", 0.945, 0.3562, 0.6686], ["O", 0.4413, 0.3185, 0.9147], ["O", 0.1821, 0.7311, 0.8131], ["Ga", 0.7015, 0.7854, 0.6844], ["N", 0.881, 0.8123, 0.7006], ["Ga", 0.6497, 0.1468, 0.9464], ["Ga", 0.2472, 0.4407, 0.7777], ["O", 0.8598, 0.2455, 0.7417], ["Ga", 0.496, 0.1669, 0.7779], ["O", 0.3226, 0.6658, 0.6496], ["Ga", 0.4958, 0.4905, 0.7185], ["O", 0.5261, 0.6509, 0.6921], ["Ga", 0.6559, 0.8618, 0.8397], ["N", 0.8681, 0.4323, 0.6971], ["N", 0.127, 0.7015, 0.7556], ["O", 0.7099, 0.8311, 0.9584], ["Ga", 0.7084, 0.9965, 0.895], ["O", 0.5178, 0.9031, 0.8569], ["Ga", 0.4372, 0.7363, 0.8792], ["Ga", 0.152, 0.3661, 0.7155], ["N", 0.7433, 0.282, 0.8517], ["Ga", 0.6265, 0.5795, 0.8728], ["Ga", 0.0011, 0.81, 0.6692], ["Ga", 0.222, 0.9757, 0.8416], ["O", 0.2064, 0.3619, 0.6436], ["Ga", 0.4191, 0.1856, 0.9426], ["Ga", 0.84, 0.4839, 0.8434], ["N", 0.6389, 0.138, 0.7037], ["O", 0.5215, 0.0512, 0.8046], ["Ga", 0.7474, 0.0636, 0.7252], ["N", 0.806, 0.0159, 0.8587], ["Ga", 0.162, 0.1481, 0.8099], ["Ga", 0.4624, 0.0039, 0.7196], ["O", 0.8361, 0.5552, 0.7437], ["O", 0.8058, 0.1677, 0.8004], ["Ga", 0.6494, 0.1662, 0.6634]]}, "definitions": "The barrier for holes is the channel's valence edge less the insulator's, and that for electrons is the insulator's conduction edge less the channel's. By our own rule, the glass's valence edge passes over one filled level for every 20 anions, which in oxides usually puts it 0.2 to 0.7 eV under the highest, and with nitrogen can put it further. Its conduction edge passes over up to as many empty levels that are spread over fewer than ten atoms.", "run_times": ["r²SCAN and HSE06 on the channel's crystal (4 atoms): 11 s on 16 vCPUs (Intel Xeon).", "melt, quench and vibrations of the glass with PET-MAD, 6 runs (130 atoms): 6,587 to 6,992 s each on 4 vCPUs (AMD EPYC).", "r²SCAN relaxation of the glass in the DFT code, 6 runs (130 atoms): 190 to 612 s each on 16 vCPUs (AMD EPYC, Intel Xeon).", "levels of the glass in the DFT code, once with HSE06 and twice with dielectric-dependent PBE0, 6 runs (130 atoms): 542 to 1,882 s each on 16 vCPUs (AMD EPYC, Intel Xeon).", "melt and quench of the insulator on the channel with PET-MAD, 10 runs (311 atoms): 1,259 to 1,841 s each on 16 vCPUs (AMD EPYC).", "r²SCAN relaxation of the stack in the DFT code, 10 runs (401 atoms): 357 to 1,162 s each on 16 vCPUs (Intel Xeon)."]}